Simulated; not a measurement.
{"formula": "CuAg2Zn3", "space_group": "C2/m", "property": "relaxed structure and formation energy", "method": {"name": "r²SCAN", "program": "dft", "known_error": "On alloys and other crystals with few anions or none in our tests, it missed measured formation enthalpies by 0.05 eV per atom and volumes by 1.5% on average. Its competing phases and elements may have used any of our builds. Put on one zero, their energies agreed within 0.13 meV per atom in nine of ten, but about one magnetic run in fifty ended in another state."}, "notes": ["A learned potential took the relaxation's first steps, and DFT finished it. No distortion of lower symmetry was looked for, except any that an order of spins or orbitals brings, so the crystal may be unstable against one.", "The hull is built from a list of measured and predicted phases of these elements, in the same method. Most of those were relaxed by a learned potential and then loosely by DFT, which in a few left the potential's cell as it was.", "In our tests the cohesive energies of 22 transition metals missed by 0.4 eV per atom on average, and a compound carries its elements' errors in proportion.", "The states at the Fermi level are averaged over about 0.1 eV.", "A label such as Ag1 counts that element's sites, in the structure's order.", "The formation energy is relative to fcc Cu, fcc Ag and hcp Zn.", "Our list of phases has no other structure of this formula, so none was compared."], "values": {"formation_energy_eV_per_atom": -0.009, "energy_above_hull_meV_per_atom": 70, "cohesive_energy_eV_per_atom": 2.35, "band_gap_eV": 0.0, "states_at_fermi_level_per_eV_per_atom": 0.26, "unenhanced_sommerfeld_coefficient_mJ_per_K2_per_mol_of_atoms": 0.61, "density_g_per_cm3": 8.94, "volume_Å3_per_atom": 14.71, "magnetic_order": "none", "dimensions_of_bonding": 3, "is_polar": false, "nearest_neighbours_Å": {"Cu–Zn": 2.6, "Ag–Zn": 2.67}, "neighbours": {"Cu": "6 Zn (2 at 2.60 and 4 at 2.61 Å), 3 Cu (2 at 2.78 and 1 at 2.81 Å) and 3 Ag (2 at 2.79 and 1 at 2.80 Å) [cuboctahedron]", "Ag1": "6 Zn (4 at 2.67 and 2 at 2.68 Å) and 6 Cu (4 at 2.79 and 2 at 2.80 Å) [cuboctahedron]", "Ag2": "6 Zn (2 at 2.76 and 4 at 2.81 Å) and 6 Ag (4 at 2.78 and 2 at 2.81 Å) [cuboctahedron]", "Ag3": "6 Zn (2 at 2.75, 2 at 2.81 and 2 at 2.83 Å) and 6 Ag (2 at 2.78, 3 at 2.79 and 1 at 2.81 Å) [cuboctahedron]", "Zn1": "2 Cu at 2.61 Å, 4 Ag (1 at 2.68, 1 at 2.76 and 2 at 2.81 Å) and 6 Zn (2 at 2.72, 2 at 2.74 and 2 at 2.92 Å) [cuboctahedron]", "Zn2": "2 Cu at 2.60 and 2.61 Å, 4 Ag at 2.67 to 2.83 Å and 6 Zn at 2.72 to 2.94 Å [cuboctahedron]"}, "lowest_mixture_of_other_formulas": [{"formula": "Cu5Zn8", "space_group": "I-43m", "share_of_atoms": 0.433, "formation_energy_eV_per_atom": -0.126, "structure_is_from": "the Materials Project"}, {"formula": "Ag2Zn", "space_group": "P-62m", "share_of_atoms": 0.35, "formation_energy_eV_per_atom": -0.038, "structure_is_from": "Alexandria"}, {"formula": "Ag6Zn7", "space_group": "R-3m", "share_of_atoms": 0.217, "formation_energy_eV_per_atom": -0.052, "structure_is_from": "Alexandria"}], "energy_above_that_mixture_meV_per_atom": 70}, "structure": {"cell": {"a": 4.812, "b": 8.414, "c": 8.882, "beta": 100.99}, "sites": [["Cu", "4g", 0, 0.3327, 0], ["Ag", "2a", 0, 0, 0], ["Ag", "2d", 0, 0.5, 0.5], ["Ag", "4h", 0, 0.1658, 0.5], ["Zn", "4i", 0.2692, 0, 0.7619], ["Zn", "8j", 0.2451, 0.3255, 0.7616]], "relaxed_in": "r²SCAN", "before_relaxation": {"source": "a calculated one from the Alexandria database", "space_group": "C2/m", "cell": {"a": 4.928, "b": 8.551, "c": 8.953, "beta": 100.78}, "sites": [["Cu", "4g", 0, 0.3334, 0], ["Ag", "2a", 0, 0, 0], ["Ag", "2d", 0, 0.5, 0.5], ["Ag", "4h", 0, 0.1657, 0.5], ["Zn", "4i", 0.268, 0, 0.7613], ["Zn", "8j", 0.2462, 0.3258, 0.7615]]}}, "notes_on_the_results": {"notes": ["No lower state came from starting with parallel spins."]}, "run_times": {"relaxation_and_ground_state": ["The learned potential PET-MAD, first guess at the structure, which DFT may not use (12 atoms): 8 s on 4 vCPUs (AMD EPYC).", "r²SCAN single point, 2 runs (12 atoms): 27 s (60 k-points, spin-polarised) and 29 s (245 k-points, light settings) on 4 vCPUs (Intel Xeon).", "r²SCAN single point, 3 runs (12 atoms): from 8 s to 27 s (both of those: 245 k-points, spin-polarised, light settings) on 16 vCPUs, summing to 59 s.", "r²SCAN relaxation, 2 runs (12 atoms, 5 steps): 25 s (256 k-points) and 40 s (480 k-points) on 16 vCPUs (Intel Xeon).", "r²SCAN single point with band energies (12 atoms, 320 k-points, bands at 330 k-points): 24 s on 16 vCPUs (Intel Xeon).", "Together these used 44 vCPU-minutes."]}}